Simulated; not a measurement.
{"formula": "BaNi10P6", "space_group": "Cmce", "property": "relaxed structure and formation energy", "method": {"name": "r²SCAN", "program": "dft", "known_error": "On compounds other than oxides and halides in our tests, it missed measured formation enthalpies by 0.06 eV per atom and volumes by 1.6% on average. Its competing phases and elements may have used one too. Put on one zero, their energies agreed within 0.13 meV per atom in nine of ten, but about one magnetic run in fifty ended in another state."}, "notes": ["A learned potential took the relaxation's first steps, and DFT finished it. No distortion of lower symmetry was looked for, except any that an order of spins or orbitals brings, so the crystal may be unstable against one.", "The hull is built from a list of measured and predicted phases of these elements, in the same method. Most of those were relaxed by a learned potential and then loosely by DFT, which in a few left the potential's cell as it was.", "In our tests the cohesive energies of 22 transition metals missed by 0.4 eV per atom on average, and a compound carries its elements' errors in proportion.", "The states at the Fermi level are averaged over about 0.1 eV.", "A label such as Ni1 counts that element's sites, in the structure's order.", "The formation energy is relative to bcc Ba, ferromagnetic fcc Ni and black P (measured enthalpies usually start from red P or else from white P, which lies higher).", "Our list of phases has no other structure of this formula, so none was compared."], "structure": {"cell": {"a": 6.374, "b": 16.142, "c": 8.717}, "sites": [["Ba", "4a", 0, 0, 0], ["Ni", "8e", 0.25, 0.1617, 0.25], ["Ni", "8f", 0, 0.0458, 0.618], ["Ni", "8f", 0, 0.2095, 0.7931], ["Ni", "16g", 0.1988, 0.175, 0.5285], ["P", "8e", 0.25, 0.3897, 0.25], ["P", "8f", 0, 0.0895, 0.3729], ["P", "8f", 0, 0.2088, 0.074]], "relaxed_in": "r²SCAN", "before_relaxation": {"source": "a calculated one from the Materials Project", "space_group": "Cmce", "cell": {"a": 6.43, "b": 16.22, "c": 8.774}, "sites": [["Ba", "4a", 0, 0, 0], ["Ni", "8e", 0.25, 0.1618, 0.25], ["Ni", "8f", 0, 0.0453, 0.6185], ["Ni", "8f", 0, 0.2091, 0.7936], ["Ni", "16g", 0.1987, 0.1749, 0.5289], ["P", "8e", 0.25, 0.3905, 0.25], ["P", "8f", 0, 0.0899, 0.3727], ["P", "8f", 0, 0.2086, 0.0747]]}}, "values": {"formation_energy_eV_per_atom": -0.684, "energy_above_hull_meV_per_atom": 5, "cohesive_energy_eV_per_atom": 4.74, "band_gap_eV": 0.0, "states_at_fermi_level_per_eV_per_atom": 0.51, "unenhanced_sommerfeld_coefficient_mJ_per_K2_per_mol_of_atoms": 1.21, "density_g_per_cm3": 6.74, "volume_Å3_per_atom": 13.19, "magnetic_order": "none", "dimensions_of_bonding": 3, "is_polar": false, "nearest_neighbours_Å": {"Ni–P": 2.19, "Ba–P": 3.23}, "neighbours": {"Ba": "12 P at 3.23 to 3.67 Å and 10 Ni (2 at 3.41, 4 at 3.42 and 4 at 3.43 Å) [BaP₁₂ icosahedron]", "Ni1": "4 P (2 at 2.25 and 2 at 2.34 Å) and 4 Ni (2 at 2.46 and 2 at 2.65 Å)", "Ni2": "4 P (1 at 2.19, 2 at 2.22 and 1 at 2.25 Å) and 3 Ni (1 at 2.53 and 2 at 2.56 Å) [NiP₄ tetrahedron, angles 92 to 117°]", "Ni3": "4 P (2 at 2.29, 1 at 2.32 and 1 at 2.45 Å) and 6 Ni (2 at 2.53, 2 at 2.65 and 2 at 2.69 Å)", "Ni4": "4 P at 2.19 to 2.31 Å and 6 Ni at 2.46 to 2.69 Å [NiP₄ tetrahedron, angles 107 to 113°]", "P1": "6 Ni (4 at 2.22 and 2 at 2.29 Å) and 2 Ba at 3.23 Å", "P2": "6 Ni (1 at 2.19, 3 at 2.25 and 2 at 2.31 Å) and 3 Ba (1 at 3.56 and 2 at 3.67 Å)", "P3": "8 Ni at 2.19 to 2.45 Å and 1 Ba at 3.43 Å"}, "lowest_mixture_of_other_formulas": [{"formula": "BaNi9P5", "space_group": "P6_3/mmc", "share_of_atoms": 0.882, "formation_energy_eV_per_atom": -0.716, "structure_is_from": "the Materials Project"}, {"formula": "Ni5P4", "space_group": "P6_3mc", "share_of_atoms": 0.088, "formation_energy_eV_per_atom": -0.504, "structure_is_from": "the Materials Project"}, {"formula": "NiP2", "space_group": "Pnnm", "share_of_atoms": 0.029, "formation_energy_eV_per_atom": -0.436, "structure_is_by_analogy": true}], "energy_above_that_mixture_meV_per_atom": 5}, "notes_on_the_results": {"notes": ["Through its 12 P, Ba shares faces with 4 Ba and 16 Ni, edges with 2 Ba, and corners with 28 Ni. Through its 4 P, each Ni shares faces with 1 to 3 Ba, edges with 4 to 6 Ni, and corners with 1 to 4 Ba and 12 to 16 Ni (Ni–P–Ni 69 to 145°).", "The relaxed crystal is itself among the listed phases, one from the Materials Project, and the Materials Project or the COD lists a sample in its space group.", "No lower state came from starting with parallel or opposed spins."]}, "run_times": {"relaxation_and_ground_state": ["The learned potential PET-OMat, first guess at the structure, which DFT may not use (34 atoms): 10 s on 4 vCPUs (AMD EPYC).", "r²SCAN single point (34 atoms, 24 k-points, spin-polarised): 98 s on 4 vCPUs (AMD EPYC).", "r²SCAN single point, 15 runs: from 16 s (34 atoms, 80 k-points, light settings) to 78 s (68 atoms, 40 k-points, spin-polarised, light settings) on 16 vCPUs (AMD EPYC), summing to 11 min.", "r²SCAN relaxation (34 atoms, 96 k-points, 5 steps): 36 s on 16 vCPUs (AMD EPYC).", "r²SCAN single point with band energies (34 atoms, 120 k-points, bands at 115 k-points): 64 s on 16 vCPUs (AMD EPYC).", "Together these used 3.5 vCPU-hours."]}}